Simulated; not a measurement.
{"formula": "Cs2MnP2Se6", "space_group": "P2_1/c", "property": "electric field gradients and quadrupole couplings", "method": {"name": "r²SCAN+rVV10", "program": "dft", "known_error": "In our tests on 74 crystals, none a known magnet or with a U, 83 quadrupole couplings lay typically 10% from the measured ones, but small ones can be far off, and in four salts with nearly degenerate d orbitals Fe's Mössbauer splittings were mostly 1.6 to 3 times too large."}, "notes": ["The gradients are for atoms at rest. Vzz is the tensor's principal value of largest size. A coupling is the size of eQVzz/h, for the isotope's tabulated quadrupole moment Q (Stone, IAEA, INDC(NDS)-0833, 2021). A site's number counts its element's sites in the structure's order.", "The gradients are those of the magnetic state, whose order, uneven filling of the orbitals or slight distortion can give a site a gradient or an asymmetry that the structure's symmetry forbids. Where it makes a site's atoms differ, the largest is given. An NQR line leaves out the hyperfine field of that order, which would split it.", "The remaining notes are on the crystal's structure and ground state.", "Without a U, the gap in r²SCAN+rVV10 of a compound with moments on an open d shell can be several times too narrow.", "r²SCAN+rVV10 can choose the wrong magnetic order, or give one to a crystal that really has none."], "structure": {"cell": {"a": 6.405, "b": 12.955, "c": 9.927, "beta": 127.21}, "sites": [["Cs", "4e", 0.2776, 0.1707, 0.5237], ["Mn", "2a", 0, 0, 0], ["P", "4e", 0.3359, 0.5396, 0.3806], ["Se", "4e", 0.0197, 0.0742, 0.752], ["Se", "4e", 0.2259, 0.6692, 0.4668], ["Se", "4e", 0.4941, 0.08, 0.2465]], "relaxed_in": "r²SCAN+rVV10", "starting_structure": "a calculated one from the Materials Project"}, "values": {"sites": {"Cs": {"Vzz_1e21_V_per_m2": 5.2, "asymmetry": 0.77, "isotope": "133Cs", "quadrupole_coupling_size_MHz": 0.431, "highest_NQR_line_MHz": 0.086}, "Mn": {"Vzz_1e21_V_per_m2": -1.02, "asymmetry": 0.53, "Vzz_axis": "towards a neighbouring Se", "isotope": "55Mn", "quadrupole_coupling_size_MHz": 8.17, "highest_NQR_line_MHz": 2.34}, "P": {"Vzz_1e21_V_per_m2": -0.8, "asymmetry": 0.22}, "Se1": {"Vzz_1e21_V_per_m2": 44.4, "asymmetry": 0.24}, "Se2": {"Vzz_1e21_V_per_m2": 44.0, "asymmetry": 0.25}, "Se3": {"Vzz_1e21_V_per_m2": 45.6, "asymmetry": 0.35}}}, "ground_state": {"method": "r²SCAN+rVV10", "program": "dft", "energy_above_hull_meV_per_atom": 0, "magnetic_order": "antiferromagnetic"}, "notes_on_the_results": {"notes": ["By Löwdin's projections, Mn's d orbitals hold 5.34 electrons, and dxy + dx²−y² − (dxz + dyz)/2 − dz² is −0.01, with z along the axis of Vzz. These counts move charge from anions to cations, so they compare only between sites with like neighbours, and to about 0.03 electron. A positive imbalance makes Vzz more positive, but uneven p orbitals, which aren't counted, often outweigh it."]}, "run_times": {"this_property": ["r²SCAN+rVV10 single point with electric field gradients (44 atoms, 32 k-points, spin-polarised): 4.6 min on 16 vCPUs (AMD EPYC).", "r²SCAN+rVV10 single point (44 atoms, 32 k-points, spin-polarised): 4.7 min on 16 vCPUs (AMD EPYC).", "Together these used 2.5 vCPU-hours."]}}